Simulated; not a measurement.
{"material": "amorphous Si₆₂B₂₁Zr₁₇ oxide", "nominal_atomic_percent": {"B": 7.25, "O": 65.46, "Si": 21.42, "Zr": 5.87}, "how_its_cells_were_made": "The learned potential PET-MAD-S 1.6 cooled 6 melts of about 100 atoms (starting temperature 4200 to 4500 K) at 120 K/ps, with its pressure corrected to DFT's, to 45% of their starting temperature, and then to 300 K in a few ps. VASP, in r²SCAN+rVV10 without spin, then relaxed each glass's atoms and volume at 0 K. Springs kept the hot anions from pairing. So fast a quench leaves more disorder than a real glass has, and the composition may really crystallise or unmix.", "cell": "Number 2 of 6. One cell's values scatter about the glass's.", "atoms_in_the_cell": {"B": 6, "O": 63, "Si": 21, "Zr": 6}, "structure": {"method": "A learned potential's quench, last relaxed in r²SCAN+rVV10 by our DFT code.", "cubic_cell_side_angstrom": 11.099, "positions_angstrom": {"B": [[5.74, 7.8, 0.95], [9.97, 9.9, 3.09], [4.39, 4.32, 5.76], [9.59, 4.98, 1.16], [8.61, 10.57, 1.17], [0.59, 5.09, 10.85]], "O": [[0.98, 2.83, 2.23], [9.25, 10.52, 4.02], [8.57, 4.85, 0.27], [6.05, 1.91, 2.82], [7.78, 0.23, 1.95], [5.4, 5.1, 6.22], [7.61, 9.78, 8.15], [5.92, 10.13, 6.18], [9.48, 6.38, 4.77], [9.26, 5.08, 2.5], [11.09, 6.9, 2.74], [3.12, 1.83, 6.88], [7.33, 1.74, 9.35], [1.33, 9.12, 6.1], [9.62, 9.82, 1.76], [5.76, 5.77, 9.99], [10.47, 0.53, 9.11], [8.04, 3.57, 5.78], [5.55, 4.03, 1.4], [4.67, 6.89, 0.98], [5.92, 10.44, 3.62], [3.61, 8.22, 9.89], [2.04, 7.66, 4.04], [3.09, 4.65, 6.07], [4.79, 10.67, 9.41], [1.87, 5.57, 10.85], [6.93, 7.28, 1.35], [7.56, 1.2, 4.62], [3.83, 9.2, 4.96], [1.83, 0.37, 2.02], [5.12, 1.6, 0.38], [10.93, 5.1, 0.88], [5.63, 9.01, 0.32], [0.84, 10.39, 10.91], [8.5, 10.59, 10.92], [10.0, 10.05, 6.71], [10.55, 2.09, 4.29], [0.28, 4.58, 4.1], [1.21, 5.54, 7.62], [7.91, 8.32, 5.91], [9.97, 4.2, 7.46], [3.56, 2.46, 2.29], [7.23, 4.09, 8.22], [5.97, 7.83, 7.57], [11.09, 4.59, 9.74], [4.57, 3.18, 5.06], [0.57, 9.28, 8.59], [8.7, 1.31, 6.89], [2.03, 2.52, 4.58], [4.07, 0.65, 4.83], [0.07, 9.37, 3.52], [4.9, 2.85, 9.01], [8.14, 6.02, 6.99], [0.71, 0.84, 6.41], [10.35, 7.55, 6.94], [2.38, 2.03, 0.0], [1.95, 0.53, 8.78], [1.1, 2.93, 8.05], [3.37, 10.38, 0.31], [1.75, 8.74, 1.65], [6.23, 2.03, 6.92], [2.99, 7.22, 6.47], [3.79, 5.76, 8.39]], "Si": [[5.08, 2.51, 1.71], [7.54, 2.02, 5.99], [0.31, 4.31, 8.2], [6.37, 2.62, 8.44], [9.01, 7.16, 6.1], [8.44, 4.41, 7.09], [0.96, 8.16, 2.95], [1.64, 1.53, 7.46], [0.65, 10.72, 9.35], [2.55, 8.34, 5.4], [2.72, 5.8, 7.13], [4.93, 10.38, 4.91], [1.91, 10.22, 1.0], [0.67, 3.01, 3.82], [10.35, 5.71, 3.55], [2.18, 1.94, 1.6], [6.89, 0.6, 3.22], [6.85, 9.05, 6.95], [3.41, 2.04, 5.27], [4.41, 9.52, 10.46], [0.03, 9.0, 7.08]], "Zr": [[5.9, 5.94, 7.93], [10.03, 0.55, 5.49], [3.64, 6.35, 10.44], [6.71, 5.42, 0.65], [8.51, 0.16, 9.07], [3.92, 1.32, 9.98]]}}, "density": {"method": "The volume that VASP's r²SCAN+rVV10 gave after the learned potential's quench.", "known_error": "It was 4% from the measured density (root mean square) in 45 oxide glasses and dense films.", "g_per_cm3": 2.68}, "thermal_conductivity": {"method": "Calculated by the harmonic theory of Allen and Feldman, in r²SCAN+rVV10 without spin, by our plane-wave PAW DFT code. That relaxed the cell's atoms again at its volume, to 0.003 eV/Å, and found its force constants by perturbation theory, at 500 eV and Γ. They were interpolated to 4×4×4 wavevectors, with the long-ranged forces of the Born charges. A mode's diffusivity sums its couplings to the others by the heat flux, and we gave that sum's delta function a Gaussian's standard deviation of 1.6 meV, which is four spacings of the lower half of the modes. The modes have Bose–Einstein statistics, and the structure is frozen at every temperature. Anharmonicity, the long free paths of sound waves, any electrons' heat and a film's interfaces are left out.", "known_error": "It usually reads low, and it failed its check on films. For about 55 bulk oxide glasses at room temperature, it gave a median 0.8 of the measured value, and 0.65 to 1.1 for eight in ten. About a quarter of those were measured as diffusivities, which we multiplied by our own heat capacities. For 19 oxide and nitride films the median was 0.8 too, but that range was 0.5 to 1.6, and it predicted the changes between one laboratory's films no better than assuming none. In–Zn and In–Ga–Zn oxides read 0.45 to 0.75, and no oxide of Hf or Zr could be checked. Other temperatures are nearly unchecked, and the cold values can be much lower still, as Si₃N₄'s was at 100 K.", "cautions": ["Some of these results are doubtful; see the notes after them."], "at_300_k_w_per_m_k": 0.725, "along_x_y_and_z_at_300_k_w_per_m_k": [0.727, 0.766, 0.683], "by_temperature_w_per_m_k": {"100 K": 0.388, "150 K": 0.518, "200 K": 0.608, "250 K": 0.674, "300 K": 0.725, "400 K": 0.798, "500 K": 0.845, "600 K": 0.877}, "notes_on_the_results": {"cautions": ["In this cell, some interpolated modes away from Γ are imaginary, and are left out."]}}, "dielectric_response": {"method": "Perturbation theory in r²SCAN+rVV10 by our DFT code, on a shifted 2×2×2 mesh, with the ions' part from the harmonic modes at Γ. One soft mode can dominate that part in a cell.", "known_error": "These weren't themselves checked against measurements. In 356 oxide cells both constants were a median 2% above those of a method in VASP, whose static constant erred by about 25% against measured oxides. That one was 1.6 to 1.8 times too high for five of nine films with much La or Zr, and only 0.4 to 0.6 of the four highest measured constants, those of Nb₂O₅, SrTa₂O₆, LaLuO₃ and a bismuth borate.", "electronic_dielectric_constant": 2.49, "static_dielectric_constant": 5.38, "mean_born_charges_e": {"B": 2.38, "O": -1.75, "Si": 3.36, "Zr": 4.27}}, "run_times": ["r²SCAN+rVV10 relaxation, perturbation theory with a field and Allen–Feldman sums in our DFT code (96 atoms): 395 s on 16 vCPUs (AMD EPYC)."]}